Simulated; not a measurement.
{"formula": "Ag2CrO4", "space_group": "Pnma", "property": "relaxed structure and ground state", "method": {"name": "r²SCAN+D3", "program": "dft", "in_general": "The crystal is relaxed with density functional theory in a plane-wave PAW code, using r²SCAN+D3, with spin. That is r²SCAN, a meta-GGA functional, with the D3(BJ) correction for dispersion forces. DFT starts from a learned potential's guess (PET-MAD or PET-OMat) where that lies near the starting structure, and from the starting structure too where the guess goes far. A few collinear magnetic orders are tried wherever a moment survives, and the relaxation keeps the starting symmetry unless such an order lowers it. All this is at 0 K, for perfectly ordered crystals, without zero-point energy, spin–orbit coupling or a Hubbard U. D3 adds an attraction between pairs of atoms, whose strength goes by their elements and their numbers of neighbours. It is used with Becke–Johnson damping and without its three-body term. D4 has one, but its pair terms differ too, since they depend on charges and have other fitted numbers. In the binding between layers, chains or molecules, that difference outweighed the triples in about half of 38 crystals that we compared. For some elements the pairs' strength can change abruptly with the number of neighbours, which put steps of up to 75 meV per atom in the energies of their measured crystals as we scaled the cells. Such steps turned up with Cr, Mn, Fe, Co, Ni, Ge, Mo, Tc, Ru, Pd, In, Sn, W, Re, Tl and Pb, though seldom with some of them."}, "notes": ["The dispersion term of r²SCAN+D3 can change abruptly with an atom's number of neighbours. As we scaled measured crystals' cells, this put steps of up to 53 meV per atom in the energies of some with Cr. We didn't check this crystal or its elements' references for such a step. One could make its cell and energy wrong."], "caution": "Some of these results are doubtful; see the notes after them.", "values": {"volume_Å3_per_atom": 13.43, "density_g_per_cm3": 5.86, "formation_energy_eV_per_atom": -1.175, "band_gap_eV": 1.44, "least_direct_gap_eV": 1.55, "magnetic_order": "none"}, "structure": {"cell": {"a": 9.969, "b": 6.919, "c": 5.452}, "sites": [["Ag", "4a", 0, 0, 0], ["Ag", "4c", 0.1336, 0.25, 0.5049], ["Cr", "4c", 0.3171, 0.25, 0.0176], ["O", "4c", 0.152, 0.25, 0.0724], ["O", "4c", 0.3507, 0.25, 0.7217], ["O", "8d", 0.1159, 0.5562, 0.6458]], "relaxed_in": "r²SCAN+D3", "starting_structure": "a measured one from the Crystallography Open Database", "before_relaxation": {"space_group": "Pnma", "cell": {"a": 10.063, "b": 7.029, "c": 5.54}, "sites": [["Ag", "4a", 0, 0, 0], ["Ag", "4c", 0.134, 0.25, 0.4967], ["Cr", "4c", 0.3161, 0.25, 0.0161], ["O", "4c", 0.1506, 0.25, 0.0677], ["O", "4c", 0.3502, 0.25, 0.7211], ["O", "8d", 0.1155, 0.5647, 0.6417]]}}, "measured": ["Measured at an unlisted temperature: a = 10.063 Å, b = 7.029 Å and c = 5.540 Å (Hackert and Jacobson, Journal of Solid State Chemistry, 1971; COD 1509782). The relaxed volume is 4.0% smaller. In the measured cell, the relaxed fractional coordinates put every atom within 0.07 Å of its measured place."], "notes_on_the_results": {"notes": ["Relaxed Ag₂CrO₄: space group Pnma, 28 atoms in the primitive cell, 13.43 Å³ per atom, 5.86 g/cm³", "Neighbours: Ag1 has 6 O (2 at 2.28, 2 at 2.33 and 2 at 2.58 Å) [AgO₆ octahedron, uneven bonds, angles 87 to 93°]. Ag2 has 6 O (4 at 2.26 to 2.47 and 2 at 2.94 Å) [2 more O at 3.10 to 3.19 Å]. Cr has 4 O (3 at 1.65 and 1 at 1.67 Å) [CrO₄ tetrahedron]. O1 has 1 Cr at 1.67 Å and 3 Ag (2 at 2.33 and 1 at 2.37 Å). O2 has 1 Cr at 1.65 Å and 3 Ag (1 at 2.47 and 2 at 2.58 Å). O3 has 1 Cr at 1.65 Å and 3 Ag (1 at 2.26, 1 at 2.28 and 1 at 2.94 Å). The shortest Ag–Cr distance is 3.16 Å and Ag–Ag 3.46 Å.", "DFT ends in this structure both from the starting structure and from a learned potential's guess.", "Formation energy: −1.175 eV per atom, from fcc Ag (space group Fm-3m), antiferromagnetic bcc Cr (space group Im-3m) and O₂ molecules.", "D3's coefficients for Cr aren't steady in this crystal. As its lengths go from 85% to 102%, their change moves D3's energy by 25 meV per atom, by the program s-dftd3. In our tests of HSE06+D3, crystals in which it moved by over 8 meV per atom typically came out 2% larger in volume than in r²SCAN+rVV10, and others 3% smaller. So this cell and its energy may be false.", "Magnetism: no moments survive from a start with parallel spins.", "Band gap (r²SCAN+D3): 1.44 eV, indirect, from Γ to the zone-boundary point k = (0, 0.5, 0.5). The least direct gap is 1.55 eV, at a point near k = (0, 0, 0.28). Here k is in the reciprocal axes of the conventional cell."], "on_the_method": {"caveats": ["D3's coefficients for Cr aren't steady in this crystal. As its lengths go from 85% to 102%, their change moves D3's energy by 25 meV per atom, by the program s-dftd3. In our tests of HSE06+D3, crystals in which it moved by over 8 meV per atom typically came out 2% larger in volume than in r²SCAN+rVV10, and others 3% smaller. So this cell and its energy may be false.", "D3's coefficients change steeply with this crystal's size, which may have given it a false cell, energy, modulus or magnetic order."]}}, "run_times": {"this_calculation": ["The learned potential PET-OMat, first guess at the structure, which DFT may not use (28 atoms): 11 s on 4 vCPUs (AMD EPYC).", "r²SCAN+D3 single point, 2 runs (28 atoms, 24 k-points, spin-polarised): 31 s each on 4 vCPUs (AMD EPYC).", "r²SCAN+D3 single point (28 atoms, 108 k-points): 9 s on 16 vCPUs (AMD EPYC).", "r²SCAN+D3 relaxation, 2 runs (28 atoms): 8 s (18 k-points, 5 steps) and 15 s (24 k-points, 7 steps) on 16 vCPUs.", "r²SCAN+D3 single point with band energies, 2 runs (28 atoms, 36 k-points): 6 s (bands at 15 k-points) and 11 s (bands at 55 k-points) on 16 vCPUs.", "s-dftd3, D3 dispersion energies at several volumes (28 atoms): 1 s on 4 vCPUs (Intel Xeon).", "Together these used 18 vCPU-minutes."]}}